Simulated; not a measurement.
{"formula": "Y7BiSe5", "space_group": "Cmcm", "property": "relaxed structure and formation energy", "method": {"name": "r²SCAN+rVV10", "program": "dft", "known_error": "On compounds with a large volume per atom in our tests, it missed measured formation enthalpies by 0.06 eV per atom and volumes by 1.7% on average. Its competing phases and elements may have used any of our builds. Put on one zero, their energies agreed within 0.13 meV per atom in nine of ten, but about one magnetic run in fifty ended in another state."}, "notes": ["A learned potential took the relaxation's first steps, and DFT finished it. No distortion of lower symmetry was looked for, except any that an order of spins or orbitals brings, so the crystal may be unstable against one.", "The values with spin–orbit coupling rest on a further run, with no atom moved and the spins started along c. All the others leave it out.", "The hull is built from a list of measured and predicted phases of these elements, in the same method. Most of those were relaxed by a learned potential and then loosely by DFT, which in a few left the potential's cell as it was.", "In our tests the cohesive energies of 22 transition metals missed by 0.4 eV per atom on average, and a compound carries its elements' errors in proportion.", "Without spin–orbit coupling, which lowers free atoms of Tl, Pb, Bi and Po, the cohesive energy is too high.", "The states at the Fermi level are averaged over about 0.1 eV.", "A label such as Y1 counts that element's sites, in the structure's order.", "The formation energy is relative to hcp Y (ferromagnetic in r²SCAN+rVV10, unlike the real metal; the moments lower that metal by about 40 meV per Y atom), rhombohedral Bi and trigonal Se.", "Our list of phases has no other structure of this formula, so none was compared."], "caution": "Some of these results are doubtful; see the notes after them.", "values": {"formation_energy_eV_per_atom": -1.752, "energy_above_hull_meV_per_atom": 1, "cohesive_energy_eV_per_atom": 5.33, "band_gap_eV": 0.0, "states_at_fermi_level_per_eV_per_atom": 0.5, "unenhanced_sommerfeld_coefficient_mJ_per_K2_per_mol_of_atoms": 1.18, "density_g_per_cm3": 6.19, "volume_Å3_per_atom": 25.3, "magnetic_order": "ferromagnetic", "kind_of_order_is_decided_in_this_method": false, "net_moment_μB_per_formula_unit": 0.76, "formation_energy_with_spin_orbit_eV_per_atom": -1.745, "band_gap_with_spin_orbit_eV": 0.0, "states_at_fermi_level_with_spin_orbit_per_eV_per_atom": 0.51, "dimensions_of_bonding": 3, "is_polar": false, "nearest_neighbours_Å": {"Y–Se": 2.79, "Y–Bi": 3.09}, "neighbours": {"Y1": "2 Se at 2.79 Å (143° apart) and 2 Bi at 3.09 Å [YSe₂Bi₂, with angles of 83, 104 and 143°]", "Y2": "5 Se (2 at 2.86, 2 at 2.88 and 1 at 3.11 Å) and 1 Bi at 3.45 Å", "Y3": "3 Se (1 at 2.83 and 2 at 2.86 Å), 2 Bi at 3.17 Å and 1 Y at 3.55 Å", "Y4": "6 Se at 2.79 to 2.90 Å [YSe₆ octahedron]", "Bi": "8 Y (2 at 3.09, 4 at 3.17 and 2 at 3.45 Å)", "Se1": "6 Y (4 at 2.90 and 2 at 3.11 Å)", "Se2 and Se3": "6 Y at 2.79 to 2.88 Å"}, "lowest_mixture_of_other_formulas": [{"formula": "YSe", "space_group": "Fm-3m", "share_of_atoms": 0.769, "formation_energy_eV_per_atom": -2.041, "structure_is_from": "the Materials Project"}, {"formula": "Y5Bi3", "space_group": "Pnma", "share_of_atoms": 0.205, "formation_energy_eV_per_atom": -0.889, "structure_is_from": "the Materials Project"}, {"formula": "Y", "share_of_atoms": 0.026}], "energy_above_that_mixture_meV_per_atom": 1}, "structure": {"cell": {"a": 4.079, "b": 13.358, "c": 24.143}, "sites": [["Y", "4c", 0, 0.4814, 0.25], ["Y", "8f", 0, 0.0968, 0.6171], ["Y", "8f", 0, 0.1832, 0.1764], ["Y", "8f", 0, 0.3611, 0.5367], ["Bi", "4c", 0, 0.8075, 0.25], ["Se", "4a", 0, 0, 0], ["Se", "8f", 0, 0.2759, 0.0708], ["Se", "8f", 0, 0.4528, 0.6405]], "relaxed_in": "r²SCAN+rVV10", "before_relaxation": {"source": "a calculated one from the Alexandria database", "space_group": "Cmcm", "cell": {"a": 4.106, "b": 13.408, "c": 24.377}, "sites": [["Y", "4c", 0, 0.4835, 0.25], ["Y", "8f", 0, 0.0956, 0.6164], ["Y", "8f", 0, 0.1823, 0.176], ["Y", "8f", 0, 0.3611, 0.5366], ["Bi", "4c", 0, 0.8072, 0.25], ["Se", "4a", 0, 0, 0], ["Se", "8f", 0, 0.2762, 0.0711], ["Se", "8f", 0, 0.4525, 0.6405]]}}, "notes_on_the_results": {"notes": ["Through its 2 to 6 Se, each Y shares edges with 0 to 12 Y, and corners with 6 to 10 Y (Y–Se–Y 85 to 180°). That count leaves out Bi.", "The magnetic order is undecided, since the lowest states are too close to rank with confidence. DFT often gives a metal weak moments that the real one lacks, so this one's may not be real."]}, "run_times": {"relaxation_and_ground_state": ["The learned potential PET-MAD, first guess at the structure, which DFT may not use (26 atoms): 10 s on 4 vCPUs (AMD EPYC).", "r²SCAN+rVV10 single point, 13 runs: from 20 s (26 atoms, 48 k-points, light settings) to 3.2 min (52 atoms, 24 k-points, spin-polarised, light settings) on 16 vCPUs (Intel Xeon), summing to 13 min.", "r²SCAN+rVV10 relaxation, 2 runs (26 atoms, 54 k-points): 42 s (5 steps) and 69 s (spin-polarised, 6 steps) on 16 vCPUs.", "r²SCAN+rVV10 single point with band energies (26 atoms, 160 k-points, bands at 90 k-points, spin-polarised): 3.2 min on 16 vCPUs (Intel Xeon).", "r²SCAN+rVV10 single point with density of states (26 atoms, 54 k-points, 432-point k-mesh for the density of states, spin-polarised): 2.1 min on 16 vCPUs (Intel Xeon).", "r²SCAN+rVV10+SOC single point with density of states (26 atoms, 54 k-points, 432-point k-mesh for the density of states): 7.5 min on 16 vCPUs (Intel Xeon).", "Together these used 7.4 vCPU-hours."]}}